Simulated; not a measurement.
{"material": "amorphous SiO₂/largely crystalline HfO₂ with an oxide layer of 75% Tl and 25% Sc", "family": "dipole layers between amorphous silica and largely crystalline hafnia", "design": {"dopant": "Sc", "codopant": "Tl", "share": 75}, "added_cations_1e14_per_cm2": {"Sc": 1.81, "Tl": 5.44}, "method": "Learned potentials made this structure. NEP89 quenched the two films, and PET-MAD relaxed them, and then, with every mass set to 25 u, melted the middle of the stack at 5000 K, held it at 3200 K for 4.5 ps, cooled it to 1400 K in 9 ps and then to 100 K, and relaxed it. r²SCAN at 500 eV (PAW, Γ point, dipole correction) then relaxed it for up to 12 steps, towards 0.12 eV/Å. Atoms tagged 0 stayed where the potentials put them, and those tagged 2 moved as one body. The undoped stacks' and crystalline oxides' values were calculated beforehand in the DFT code, with the same PAW files. A threshold shift is the vacuum step of a blank, which is the same stack with a layer of HfO₂, less this stack's.", "check_against_measurements": "This method missed its check: for six elements, differences between mean shifts were 0.32 V off, where 0.25 was allowed and predicting no change gives 0.44. That supports a large change's direction, and not its size. The other quantities are unchecked. Measured with Sc alone, in other stacks: −0.05 V for a whole film of its oxide, with fixed charge taken out (Adachi et al., ECS Transactions 11(4), 157, 2007). No measured shift was compared for Tl.", "limits": "There is no silicon channel, gate metal or fixed charge, and the layer was put at the interface by hand. The potentials have no explicit long-range electrostatics. PET-MAD's energies favour large dipoles more than r²SCAN's do, so it probably exaggerates differences between layers. The slab's free faces can set its gap. The melt's height is fixed by an assumed volume for each oxide, which the added thickness mostly repeats.", "note": "This is one small glass. Its step scatters from glass to glass by 0.6 to 1.2 V, depending on the layer, so only the mean of many is a prediction. A state's shares are as the DFT code divides it among the atoms, and another division would give other shares.", "zero_of_the_shifts": "The blank only adds HfO₂ to HfO₂, which should shift nothing, yet its vacuum step lies 0.26 ± 0.05 V from that of the stack with no layer, for an unknown cause. So the zero of these shifts is unsure by about that much, and those from the blank were mostly more negative than the measured ones.", "threshold_shift_of_all_cells_V": {"mean": -1.043, "standard_error": 0.072, "cells": 125, "mean_from_the_stack_with_no_layer": -0.776}, "r2SCAN": {"vacuum_step_hafnia_less_silica_eV": -0.291, "slab_gap_eV": 3.066, "highest_filled_state_shares": {"O": 0.52, "Si": 0.0, "Hf": 0.06, "Sc": 0.0, "Tl": 0.41}, "lowest_empty_state_shares": {"O": 0.35, "Si": 0.01, "Hf": 0.32, "Sc": 0.01, "Tl": 0.31}, "threshold_shift_V": -1.233, "largest_force_left_eV_per_angstrom": 0.065, "dopants": {"Sc": {"effective_coordination_number": 4.4, "oxygen_bond_angstrom": 2.053, "share_of_its_oxygens_on_Si": 0.62, "share_of_its_oxygens_on_Hf": 0.5}, "Tl": {"effective_coordination_number": 4.32, "oxygen_bond_angstrom": 2.656, "share_of_its_oxygens_on_Si": 0.5, "share_of_its_oxygens_on_Hf": 0.54}}, "Si_O_Si_bridges": 44, "oxygens_on_one_Si": 8, "O_O_bonds": 0}, "structure_from_the_learned_potentials": {"cell_angstrom": [10.5, 10.5, 29.0], "elements": "O Si Si O O O Si O O O O Si O Si Si O Si Si O O O Si Si O O O O O O O O O Si O O O Si Si O O O Si O O O O Si O Si O Si O O O O Si O O Si Si O O Si Si O O Si O Si O O O Hf O O Hf O O Hf O O O Hf Hf Hf O O Hf O O Hf O O Hf O O O Hf O O O O O O Hf Hf O O O O O O O O O O O Hf Hf O O O O O O Hf Hf O O Hf O O Hf Hf Hf O O O O Hf O Hf Hf Hf Sc Tl O O O Tl Sc O O Tl O Tl Tl Tl", "tags": "11011110011110101111101110110111100101000000001100000110011111001001000012212211222112212211122211111112211121121222122111212212221122222111122111111111111111", "positions_angstrom": [[9.949, 1.563, 10.026], [1.674, 7.955, 9.399], [0.545, 3.571, 8.835], [9.518, 3.8, 13.677], [0.028, 4.674, 9.95], [7.448, 2.212, 11.661], [5.429, 9.759, 12.027], [4.433, 6.752, 5.248], [5.133, 9.379, 5.744], [9.16, 1.146, 13.195], [4.839, 5.517, 9.49], [9.951, 6.093, 10.528], [0.66, 2.622, 12.143], [8.955, 9.348, 6.885], [4.816, 7.455, 14.059], [5.259, 4.156, 5.304], [9.788, 5.419, 13.575], [7.988, 0.768, 12.134], [5.376, 8.329, 12.775], [1.598, 2.629, 9.657], [5.285, 3.666, 12.282], [8.358, 6.497, 8.138], [2.463, 9.676, 11.78], [5.276, 1.943, 10.172], [6.667, 0.044, 12.795], [4.256, 7.725, 7.686], [8.649, 6.517, 9.699], [9.502, 5.93, 12.05], [6.817, 6.023, 8.062], [1.514, 0.383, 11.264], [8.803, 6.01, 14.694], [5.943, 6.367, 14.466], [5.922, 0.66, 9.386], [9.848, 2.943, 7.861], [9.446, 10.3, 8.099], [3.915, 10.355, 12.167], [4.066, 5.213, 5.682], [0.846, 1.74, 10.816], [5.896, 3.523, 7.715], [5.955, 1.586, 5.789], [10.474, 4.151, 5.572], [6.244, 3.152, 6.169], [1.408, 8.662, 7.922], [2.59, 8.597, 5.681], [10.284, 9.016, 5.959], [8.441, 7.936, 7.459], [6.153, 3.013, 11.098], [8.537, 10.28, 10.931], [6.064, 0.06, 6.403], [7.864, 3.404, 5.982], [1.165, 8.214, 6.389], [2.559, 4.74, 5.235], [1.379, 4.453, 7.738], [7.455, 1.111, 9.05], [1.866, 8.858, 13.009], [1.242, 4.994, 6.186], [0.971, 6.608, 6.218], [2.483, 6.552, 9.221], [10.266, 2.361, 13.513], [8.878, 0.497, 9.468], [5.773, 9.888, 10.421], [6.835, 4.093, 10.074], [9.262, 3.897, 6.646], [3.867, 6.323, 8.475], [2.602, 8.838, 10.375], [5.434, 0.229, 7.902], [4.122, 8.143, 6.088], [0.415, 7.392, 10.259], [6.134, 4.733, 8.776], [9.126, 5.378, 7.288], [7.634, 10.082, 6.246], [3.843, 5.244, 7.281], [7.348, 2.459, 18.415], [5.636, 7.654, 21.949], [5.635, 10.378, 21.755], [0.231, 7.706, 18.121], [9.136, 7.654, 21.947], [7.388, 5.168, 23.71], [7.292, 7.73, 18.359], [0.406, 1.092, 20.128], [9.138, 10.377, 21.756], [0.385, 2.727, 23.76], [9.136, 3.875, 23.337], [2.072, 5.315, 19.573], [9.202, 5.049, 19.565], [3.885, 5.168, 23.71], [9.134, 2.403, 21.947], [4.314, 4.388, 16.943], [3.885, 7.976, 23.762], [7.385, 2.726, 23.765], [9.117, 10.333, 19.526], [2.667, 9.699, 17.936], [2.188, 7.031, 18.493], [9.137, 9.124, 23.339], [0.386, 7.976, 23.762], [0.387, 10.419, 23.712], [3.511, 3.674, 15.221], [3.609, 8.026, 17.302], [8.122, 3.937, 17.2], [5.43, 3.463, 18.477], [7.374, 6.424, 20.066], [0.271, 6.426, 20.076], [6.086, 5.901, 17.841], [0.385, 5.169, 23.71], [2.136, 3.874, 23.337], [7.381, 5.589, 16.091], [3.992, 5.905, 20.112], [0.828, 5.876, 13.847], [7.386, 10.417, 23.712], [5.257, 8.588, 18.381], [8.997, 1.28, 18.147], [9.138, 5.128, 21.753], [7.32, 1.16, 20.132], [2.137, 10.377, 21.755], [5.636, 5.128, 21.754], [5.636, 2.403, 21.95], [7.362, 9.211, 19.76], [5.636, 3.875, 23.337], [7.385, 6.539, 22.236], [0.635, 2.003, 14.773], [0.337, 4.032, 19.235], [6.1, 0.926, 17.841], [2.136, 2.402, 21.947], [9.112, 6.375, 18.001], [3.886, 2.727, 23.763], [3.886, 1.288, 22.238], [5.828, 5.024, 19.673], [7.386, 7.976, 23.764], [2.135, 5.128, 21.754], [2.136, 9.124, 23.338], [2.796, 4.105, 18.203], [3.873, 0.735, 20.077], [0.385, 6.538, 22.236], [5.637, 9.124, 23.339], [0.384, 1.288, 22.237], [2.136, 7.654, 21.946], [3.886, 10.418, 23.713], [9.054, 8.941, 17.946], [7.58, 3.847, 19.901], [2.011, 10.452, 19.651], [6.01, 4.128, 15.565], [7.385, 1.288, 22.238], [3.885, 6.539, 22.236], [5.691, 10.407, 19.466], [4.815, 4.645, 13.989], [1.019, 4.491, 16.006], [7.283, 7.612, 16.383], [3.624, 6.42, 13.535], [3.679, 6.17, 16.496], [8.916, 8.843, 15.16], [1.955, 7.472, 14.448], [4.011, 8.373, 15.181], [1.056, 7.861, 16.234], [6.955, 1.78, 15.326], [0.444, 9.142, 19.557], [2.621, 4.862, 11.564], [2.861, 1.126, 15.126], [0.73, 2.137, 17.848]]}, "structure_after_r2SCAN": {"cell_angstrom": [10.5, 10.5, 29.0], "elements": "O Si Si O O O Si O O O O Si O Si Si O Si Si O O O Si Si O O O O O O O O O Si O O O Si Si O O O Si O O O O Si O Si O Si O O O O Si O O Si Si O O Si Si O O Si O Si O O O Hf O O Hf O O Hf O O O Hf Hf Hf O O Hf O O Hf O O Hf O O O Hf O O O O O O Hf Hf O O O O O O O O O O O Hf Hf O O O O O O Hf Hf O O Hf O O Hf Hf Hf O O O O Hf O Hf Hf Hf Sc Tl O O O Tl Sc O O Tl O Tl Tl Tl", "tags": "11011110011110101111101110110111100101000000001100000110011111001001000012212211222112212211122211111112211121121222122111212212221122222111122111111111111111", "positions_angstrom": [[10.047, 1.513, 10.012], [1.71, 7.947, 9.375], [0.545, 3.571, 8.835], [9.605, 3.832, 13.521], [0.043, 4.682, 9.94], [7.549, 2.146, 11.598], [5.614, 9.631, 11.935], [4.433, 6.752, 5.248], [5.133, 9.379, 5.744], [9.254, 1.144, 13.185], [4.849, 5.522, 9.485], [9.998, 6.122, 10.497], [0.763, 2.57, 12.11], [8.955, 9.348, 6.885], [5.216, 7.285, 13.912], [5.259, 4.156, 5.304], [10.073, 5.403, 13.465], [8.099, 0.73, 12.134], [5.627, 8.158, 12.572], [1.638, 2.628, 9.605], [5.381, 3.577, 12.217], [8.358, 6.497, 8.138], [2.634, 9.637, 11.702], [5.335, 1.873, 10.16], [6.794, -0.05, 12.745], [4.256, 7.725, 7.686], [8.674, 6.518, 9.69], [9.608, 6.015, 12.033], [6.817, 6.023, 8.062], [1.711, 0.389, 11.233], [9.316, 6.054, 14.706], [6.386, 6.231, 14.258], [5.994, 0.614, 9.366], [9.848, 2.943, 7.861], [9.446, 10.3, 8.099], [4.109, 10.234, 12.104], [4.066, 5.213, 5.682], [0.959, 1.706, 10.779], [5.896, 3.523, 7.715], [5.955, 1.586, 5.789], [10.474, 4.151, 5.572], [6.244, 3.152, 6.169], [1.408, 8.662, 7.922], [2.59, 8.597, 5.681], [10.284, 9.016, 5.959], [8.441, 7.936, 7.459], [6.249, 2.938, 11.045], [8.641, 10.242, 10.922], [6.064, 0.06, 6.403], [7.864, 3.404, 5.982], [1.165, 8.214, 6.389], [2.559, 4.74, 5.235], [1.379, 4.453, 7.738], [7.514, 1.099, 9.038], [2.065, 8.779, 12.917], [1.242, 4.994, 6.186], [0.971, 6.608, 6.218], [2.469, 6.524, 9.186], [10.331, 2.38, 13.464], [8.932, 0.483, 9.478], [5.928, 9.795, 10.334], [6.876, 4.056, 10.03], [9.262, 3.897, 6.646], [3.867, 6.323, 8.475], [2.707, 8.819, 10.287], [5.434, 0.229, 7.902], [4.122, 8.143, 6.088], [0.435, 7.434, 10.218], [6.134, 4.733, 8.776], [9.126, 5.378, 7.288], [7.634, 10.082, 6.246], [3.843, 5.244, 7.281], [7.965, 2.393, 18.176], [6.25, 7.547, 21.727], [6.249, 10.27, 21.534], [0.81, 7.629, 17.939], [9.75, 7.547, 21.726], [8.002, 5.061, 23.488], [7.911, 7.658, 18.188], [1.05, 0.988, 19.902], [9.752, 10.27, 21.534], [0.999, 2.62, 23.538], [9.75, 3.768, 23.115], [2.642, 5.206, 19.393], [9.75, 4.951, 19.326], [4.499, 5.061, 23.489], [9.748, 2.296, 21.726], [4.789, 4.129, 16.823], [4.499, 7.869, 23.541], [7.999, 2.619, 23.544], [9.73, 10.271, 19.308], [3.249, 9.435, 17.735], [2.748, 6.841, 18.202], [9.751, 9.017, 23.117], [1.0, 7.869, 23.54], [1.001, 10.312, 23.491], [3.971, 3.35, 15.168], [4.283, 7.803, 17.157], [8.738, 4.004, 17.139], [6.023, 3.332, 18.306], [7.969, 6.312, 19.865], [0.868, 6.315, 19.857], [6.639, 5.852, 17.696], [0.999, 5.062, 23.489], [2.75, 3.767, 23.115], [7.802, 5.488, 15.954], [4.583, 5.827, 19.88], [1.172, 5.713, 13.576], [8.0, 10.31, 23.491], [5.857, 8.508, 18.258], [9.633, 1.259, 17.966], [9.752, 5.021, 21.531], [7.923, 1.072, 19.897], [2.751, 10.27, 21.534], [6.25, 5.021, 21.532], [6.25, 2.296, 21.728], [7.995, 9.125, 19.582], [6.25, 3.768, 23.116], [7.999, 6.432, 22.015], [0.712, 2.108, 14.74], [0.889, 3.929, 19.009], [6.718, 0.802, 17.627], [2.75, 2.295, 21.726], [9.687, 6.373, 17.844], [4.5, 2.62, 23.541], [4.5, 1.181, 22.017], [6.422, 4.914, 19.48], [8.001, 7.869, 23.542], [2.749, 5.021, 21.532], [2.75, 9.017, 23.116], [3.341, 3.885, 18.134], [4.483, 0.623, 19.841], [0.999, 6.431, 22.014], [6.251, 9.017, 23.117], [0.998, 1.181, 22.016], [2.75, 7.547, 21.724], [4.5, 10.311, 23.492], [9.655, 8.912, 17.724], [8.164, 3.722, 19.72], [2.633, 10.311, 19.433], [6.49, 3.986, 15.468], [7.999, 1.181, 22.017], [4.499, 6.432, 22.014], [6.315, 10.3, 19.303], [5.191, 4.489, 13.978], [1.351, 4.45, 15.901], [7.72, 7.558, 16.22], [3.979, 6.265, 13.473], [4.288, 5.932, 16.298], [9.374, 8.78, 15.018], [2.29, 7.318, 14.262], [4.52, 8.239, 15.069], [1.446, 7.708, 15.99], [5.943, 0.954, 15.37], [1.04, 9.04, 19.378], [2.829, 4.72, 11.559], [2.672, 0.797, 14.986], [1.39, 2.049, 17.723]]}, "run_times": ["melt and quench of 2 cells with the learned potential PET-MAD, 64 runs (158 atoms): 2,250 to 5,019 s each on 4 vCPUs (AMD EPYC, Intel Xeon).", "r²SCAN relaxation, 125 runs (158 atoms): 89 to 966 s each on 16 vCPUs (AMD EPYC, Intel Xeon).", "HSE06 single point, 4 runs (158 atoms): 521 to 695 s each on 16 vCPUs (AMD EPYC, Intel Xeon)."]}